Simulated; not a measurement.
{"molecule": "CuO", "what": "How copper monoxide ionises, takes up an electron and breaks into ions, in the gas", "formula": "CuO", "about": "Each species is calculated as one molecule in vacuum, in its lowest form found. Molecules are chosen to fill series, and some have never been made.", "series": ["The ions of MO, in the gas", "Ions by the loss of O from MO, in the gas"], "method": {"program": "PySCF 2.15.1, with density fitting. Our own code converges most of its orbitals, by direct minimisation, moves the atoms, and does some of its sums in a faster order.", "structures": "Relaxed in ωB97X-D3(BJ) and def2-TZVP (def2-SVP on C and H past 12 atoms), with core potentials beyond Kr, and with diffuse s and p functions for an anion. Differences of its forces gave the harmonic vibrations. Hirshfeld's charges and spins rest on spherical, spin-restricted Hartree–Fock atoms in their ground configurations, with fractional fillings.", "search": "A neutral's shapes, conformers and spins were searched with the learned potential OrbMol-v2, and then with DFT. Each ion was relaxed in its likely spins, first in def2-SVP, from the neutral's structure, from forms that the potential proposed and, with up to 8 atoms, from stretched and bent ones. It's the lowest form that any start reached, even if its bonds changed. Other isomers weren't searched for, and may lie lower.", "energies": "Differences of single points on those structures, with all electrons and scalar relativity (X2C), in x2c-TZVPPall with diffuse s, p and d functions (on H, x2c-TZVPall with a diffuse s). Each electronic state is the lowest found in ωB97X-D3(BJ), and the other methods start from it. Open shells are unrestricted, and so is a singlet where that was found to lower it. The main method is ωB97M-V, whose VV10 term is added after convergence, and B2GP-PLYP is a double hybrid. Each species has the spin that is lowest in ωB97M-V, unless all three other functionals put another lower. PBE0, and r²SCAN more so, tend to spread a hole or an extra electron too widely, which makes such ions too stable. An anion counts only if it holds its electron, in ωB97M-V and at its own structure, since the energy of one that doesn't depends on the basis.", "CCSD(T)": "On BHandHLYP's determinant of the same state, in x2c-QZVPPall with diffuse s to f functions (on H, x2c-TZVPPall with diffuse s and p). The empty orbitals are cut to the natural ones with fillings over about 10⁻⁴, and MP2 adds the rest. The valence is correlated, with the outer core of groups 1 to 12 and the filled d shell of groups 13 and 14. It isn't extrapolated to a complete basis.", "shared_terms": "Every method's value includes the same spin–orbit shift, from two-component X2C with Boettger's screening, in a split-valence basis, with 30% exact and 70% non-collinear Slater exchange, whose spin part is scaled where a transition metal's spin would otherwise change. In tests that scaling itself lowered a state by up to 0.14 eV (2% of an ionisation energy), and which states had it isn't recorded. The shift can also miss much of a degenerate level's lowering, which matters most in small radicals of heavy metals. Adiabatic values and thresholds are for 0 K, with the same unscaled zero-point energies. Vertical ones have none. An affinity is positive where the anion lies below the neutral."}, "checks_against_measurements": ["On 24 measured vertical ionisation energies of transition metals' compounds (d⁰ and d¹⁰ halides and oxides, metallocenes and two carbonyls), ωB97M-V is off by a mean of 0.22 eV (2.3%), which passes the limit of 5% that was set beforehand, as do its trends. It had no case like this one, so this counts as unchecked.", "On 23 measured adiabatic ionisation energies of transition metals' compounds (small oxides, carbonyls, Cp compounds and three monofluorides), ωB97M-V is off by a mean of 0.22 eV (2.9%), which passes the limit of 5% that was set beforehand, as do its trends. Its mean signed error is -1.8%, and its largest is 0.68 eV. Its differences between related molecules are 16% off, and 37 of the 38 that are clearly not zero have the right sign. The other methods' mean errors are PBE0-D3(BJ) 2.4% on 23, r²SCAN-D4 2.7% on 23, B2GP-PLYP-D3(BJ) 7.1% on 23, CCSD(T) 1.7% on 14.", "On 36 measured adiabatic electron affinities of transition metals' compounds (mostly oxides and carbonyls, with only two halides), ωB97M-V is off by a mean of 0.20 eV (9.8%), which passes the limit of 12% that was set beforehand, as do its trends. Its mean signed error is -5.6%, and its largest is 0.82 eV. Its differences between related molecules are 32% off, and 71 of the 72 that are clearly not zero have the right sign. The other methods' mean errors are PBE0-D3(BJ) 9.5% on 36, r²SCAN-D4 10.7% on 36, B2GP-PLYP-D3(BJ) 18.5% on 36, CCSD(T) 4.9% on 30.", "On 14 measured vertical detachment energies (two thirds of them of metal halides' closed-shell anions), ωB97M-V is off by a mean of 0.13 eV (2.7%), but that is too few to judge. It gave no value for 1 more. Its mean signed error is -2.0%, and its largest is 0.22 eV. Its differences between related molecules are 17% off, and 5 of the 5 that are clearly not zero have the right sign. The other methods' mean errors are PBE0-D3(BJ) 11.1% on 14, r²SCAN-D4 15.0% on 14, B2GP-PLYP-D3(BJ) 5.4% on 14, CCSD(T) 1.2% on 14.", "On 16 measured thresholds of dissociative ionisation (of halomethanes, three hydrides and three carbonyls), ωB97M-V is off by a mean of 0.25 eV (2.1%), which passes the limit of 3% that was set beforehand, as do its trends. It had no case like this one, so this counts as unchecked.", "Vertical affinities and the other thresholds have no check of their own."], "check_of_the_search": "120 of these molecules, of up to 25 atoms, were drawn at random and calculated again from other starts, with twice the search. Of 63 main-group ones, 59 kept their ionisation energies and adiabatic affinity within 0.05 eV (about 0.5% of an ionisation energy), and in 1 a value changed by over 0.2 eV or only one search found the ion. Of 57 with a transition metal, 54 kept their ionisation energies and adiabatic affinity within 0.05 eV (about 0.5% of an ionisation energy), and in none a value changed by over 0.2 eV or only one search found the ion.", "check_in_a_second_code": "Psi4 1.11 repeated ωB97M-V's single points for 56 small molecules drawn at random, from its own first guess and with no search for the electronic state. Of 99 adiabatic ionisation energies and affinities, 88 agree within 0.02 eV (about 0.2% of an ionisation energy, or 1% of an affinity), and 9 differ by over 0.1 eV. In 8 of those Psi4's total energies are the higher, as they would be if it stopped in a higher state. The median difference is 0.3 meV. ", "doubts": ["Some of these results are doubtful; see the notes after them."], "ionisation": {"vertical_ionisation_energy": {"eV": {"ωB97M-V": 9.28, "PBE0-D3(BJ)": 9.26, "r²SCAN-D4": 9.29, "B2GP-PLYP-D3(BJ)": 9.37, "CCSD(T)": 9.33}, "agreement": "They agree on its sign, and span 0.11 eV (1% of ωB97M-V's).", "of_which_eV": {"spin–orbit": 0.0}}, "adiabatic_ionisation_energy": {"eV": {"ωB97M-V": 9.28, "PBE0-D3(BJ)": 9.27, "r²SCAN-D4": 9.33, "B2GP-PLYP-D3(BJ)": 9.38, "CCSD(T)": 9.35}, "agreement": "They agree on its sign, and span 0.11 eV (1% of ωB97M-V's).", "of_which_eV": {"zero-point": -0.01, "spin–orbit": 0.0}}, "the_ion's_relaxation_from_the_neutral's_structure_in_ωB97M-V_eV": 0.01, "the_orbital_that_is_emptied_in_ωB97M-V": {"percent_on": {"O 2p": 84, "Cu 3d": 13}, "rms_radius_Å": 1.1, "without_that_electron_it_is_a": "triplet"}}, "attachment": {"vertical_electron_affinity": {"eV": {"ωB97M-V": 1.27, "PBE0-D3(BJ)": 1.31, "r²SCAN-D4": 1.61, "B2GP-PLYP-D3(BJ)": 1.88, "CCSD(T)": 1.7}, "agreement": "They agree on its sign, and span 0.61 eV (48% of ωB97M-V's)."}, "adiabatic_electron_affinity": {"eV": {"ωB97M-V": 1.38, "PBE0-D3(BJ)": 1.41, "r²SCAN-D4": 1.75, "B2GP-PLYP-D3(BJ)": 1.99, "CCSD(T)": 1.81}, "agreement": "They agree on its sign, and span 0.61 eV (44% of ωB97M-V's).", "of_which_eV": {"zero-point": -0.01, "spin–orbit": 0.01}}, "anion's_vertical_detachment_energy": {"eV": {"ωB97M-V": 1.4, "PBE0-D3(BJ)": 1.42, "r²SCAN-D4": 1.7, "B2GP-PLYP-D3(BJ)": 2.0, "CCSD(T)": 1.79}, "agreement": "They agree on its sign, and span 0.60 eV (43% of ωB97M-V's).", "of_which_eV": {"spin–orbit": 0.01}}, "the_ion's_relaxation_from_the_neutral's_structure_in_ωB97M-V_eV": -0.11, "the_extra_electron's_orbital_in_the_relaxed_anion_in_ωB97M-V": {"percent_on": {"O 2p": 85, "Cu 3d": 9, "beyond the free atoms' filled and partly filled shells": 6}, "rms_radius_Å": 1.2, "without_that_electron_it_is_a": "doublet"}}, "breaking": {"a_threshold_is": "The least energy that an electron has to bring, for two parts at rest in their lowest forms. An ion can appear later than that, since no barrier or rate of breaking is calculated, and attachment happens only at the molecule's resonances, which aren't calculated either. A negative threshold means that the step gives out energy. To break a bond into neutrals or an ion pair, an electron usually has to excite the molecule first, which can take several eV more than the energy given. Only the breaks that are listed were calculated, and another, such as one within a ligand or the loss of H2 or HX, may need less.", "breaks": [{"parts": [{"species": "Cu", "name": "copper atom", "spins": {"Cu": "doublet", "Cu⁺": "singlet", "Cu⁻": "singlet"}, "in_ωB97M-V_eV": {"adiabatic ionisation energy": 7.7, "adiabatic electron affinity": 1.09}}, {"species": "O", "name": "oxygen atom", "spins": {"O": "triplet", "O⁺": "quartet", "O⁻": "doublet"}, "in_ωB97M-V_eV": {"adiabatic ionisation energy": 13.79, "adiabatic electron affinity": 1.47}}], "thresholds": [{"bond dissociation energy at 0 K": "CuO → Cu + O", "eV": {"ωB97M-V": 2.85, "PBE0-D3(BJ)": 2.7, "r²SCAN-D4": 3.16, "B2GP-PLYP-D3(BJ)": 2.68, "CCSD(T)": 2.84}, "agreement": "They agree on its sign, and span 0.48 eV (17% of ωB97M-V's).", "of_which_eV": {"zero-point": -0.04, "spin–orbit": 0.0}}, {"dissociative ionisation": "e⁻ + CuO → Cu⁺ + O + 2 e⁻", "eV": {"ωB97M-V": 10.54, "PBE0-D3(BJ)": 10.69, "r²SCAN-D4": 11.43, "B2GP-PLYP-D3(BJ)": 10.51, "CCSD(T)": 10.58}, "agreement": "They agree on its sign, and span 0.92 eV (9% of ωB97M-V's).", "of_which_eV": {"zero-point": -0.04, "spin–orbit": 0.0}, "dissociation_energy_of_CuO⁺_into_these_in_ωB97M-V_eV": 1.26}, {"dissociative ionisation": "e⁻ + CuO → Cu + O⁺ + 2 e⁻", "eV": {"ωB97M-V": 16.63, "PBE0-D3(BJ)": 16.53, "r²SCAN-D4": 16.85, "B2GP-PLYP-D3(BJ)": 16.33, "CCSD(T)": 16.34}, "agreement": "They agree on its sign, and span 0.52 eV (3% of ωB97M-V's).", "of_which_eV": {"zero-point": -0.04, "spin–orbit": 0.0}, "dissociation_energy_of_CuO⁺_into_these_in_ωB97M-V_eV": 7.35}, {"dissociative attachment": "e⁻ + CuO → Cu⁻ + O", "eV": {"ωB97M-V": 1.76, "PBE0-D3(BJ)": 1.61, "r²SCAN-D4": 1.92, "B2GP-PLYP-D3(BJ)": 1.62, "CCSD(T)": 1.6}, "agreement": "They agree on its sign, and span 0.32 eV (18% of ωB97M-V's).", "of_which_eV": {"zero-point": -0.04, "spin–orbit": 0.0}, "dissociation_energy_of_CuO⁻_into_these_in_ωB97M-V_eV": 3.14}, {"dissociative attachment": "e⁻ + CuO → Cu + O⁻", "eV": {"ωB97M-V": 1.38, "PBE0-D3(BJ)": 1.33, "r²SCAN-D4": 1.67, "B2GP-PLYP-D3(BJ)": 1.31, "CCSD(T)": 1.44}, "agreement": "They agree on its sign, and span 0.36 eV (26% of ωB97M-V's).", "of_which_eV": {"zero-point": -0.04, "spin–orbit": 0.0}, "dissociation_energy_of_CuO⁻_into_these_in_ωB97M-V_eV": 2.76}, {"ion pair": "e⁻ + CuO → Cu⁺ + O⁻ + e⁻", "eV": {"ωB97M-V": 9.07, "PBE0-D3(BJ)": 9.33, "r²SCAN-D4": 9.95, "B2GP-PLYP-D3(BJ)": 9.14, "CCSD(T)": 9.18}, "agreement": "They agree on its sign, and span 0.88 eV (10% of ωB97M-V's).", "of_which_eV": {"zero-point": -0.04, "spin–orbit": 0.0}}]}], "notes": ["In ωB97M-V the lowest dissociative ionisation here is e⁻ + CuO → Cu⁺ + O + 2 e⁻, at 10.54 eV. It's the lowest in the other methods too.", "In ωB97M-V the lowest dissociative attachment here is e⁻ + CuO → Cu + O⁻, at 1.38 eV. It's the lowest in the other methods too."]}, "structures": [{"species": "CuO", "spin": "doublet", "⟨S²⟩_in_ωB97M-V": 0.76, "spins_relaxed": ["doublet", "quartet"], "starts_relaxed": {"by the learned potential": 14, "by DFT": 6}, "in_ωB97X-D3(BJ)": {"parts": [{"part": "Cu", "count": 1, "Hirshfeld_charge_e": 0.42, "Hirshfeld_spin": 0.06}, {"part": "O", "count": 1, "distances_Å": {"Cu–O": 1.769}, "Hirshfeld_charge_e": -0.42, "Hirshfeld_spin": 0.94}], "zero_point_energy_eV": 0.037, "harmonic_wavenumbers_cm⁻¹": "592", "atoms_Å": "Cu 0.000 0.000 0.000; O -1.744 -0.135 -0.261"}}, {"species": "CuO⁺", "spin": "triplet", "⟨S²⟩_in_ωB97M-V": 2.02, "spins_relaxed": ["singlet", "triplet"], "starts_relaxed": {"by DFT": 8}, "in_ωB97X-D3(BJ)": {"parts": [{"part": "Cu", "count": 1, "Hirshfeld_charge_e": 0.9, "Hirshfeld_spin": 0.27}, {"part": "O", "count": 1, "distances_Å": {"Cu–O": 1.82}, "Hirshfeld_charge_e": 0.1, "Hirshfeld_spin": 1.73}], "zero_point_energy_eV": 0.028, "harmonic_wavenumbers_cm⁻¹": "451", "atoms_Å": "Cu 0.000 0.000 0.000; O -1.794 -0.155 -0.269"}}, {"species": "CuO⁻", "spin": "singlet", "spins_relaxed": ["singlet", "triplet"], "electronic_energies_of_other_low_spins_over_this_one_eV": {"triplet": {"ωB97M-V": 0.25, "PBE0-D3(BJ)": 0.17, "r²SCAN-D4": 0.28, "B2GP-PLYP-D3(BJ)": 0.83}}, "starts_relaxed": {"by DFT": 8}, "in_ωB97X-D3(BJ)": {"parts": [{"part": "Cu", "count": 1, "Hirshfeld_charge_e": -0.22}, {"part": "O", "count": 1, "distances_Å": {"Cu–O": 1.688}, "Hirshfeld_charge_e": -0.78}], "zero_point_energy_eV": 0.045, "harmonic_wavenumbers_cm⁻¹": "732", "atoms_Å": "Cu 0.000 0.000 0.000; O -1.666 -0.159 -0.221"}}], "notes_on_the_results": {"doubts": ["ωB97M-V is 0.43 eV from CCSD(T) for the vertical electron affinity (and over 0.35 eV for the anion's vertical detachment energy and the adiabatic electron affinity), so the main value is unsure.", "The run of CuO⁻ at the neutral's structure with spin–orbit coupling didn't converge in its own spin, so its values lack that shift."]}, "run_times": ["search over shapes, conformers and spins, with the learned potential OrbMol-v2 (2 atoms): 10 s on 4 vCPUs (AMD EPYC).", "ωB97X-D3(BJ) relaxations of a neutral species, with its vibrations, and its single points in four functionals and with spin–orbit coupling, and its ions at that structure, its Hartree–Fock orbitals and its dipole in small fields, in PySCF, 3 runs (1 to 2 atoms): 34 to 287 s each on 4 vCPUs (AMD EPYC).", "CCSD(T) in a quadruple-zeta basis, in PySCF, 3 runs (2 atoms): 53 to 112 s each on 8 vCPUs (AMD EPYC).", "ωB97X-D3(BJ) relaxations of a cation, with its vibrations, and its single points in four functionals and with spin–orbit coupling, in PySCF, 3 runs (1 to 2 atoms): 7 to 110 s each on 4 vCPUs (AMD EPYC).", "ωB97X-D3(BJ) relaxations of an anion, with its vibrations, and its single points in four functionals and with spin–orbit coupling, in PySCF, 3 runs (1 to 2 atoms): 10 to 171 s each on 4 vCPUs (AMD EPYC).", "CCSD(T) in a quadruple-zeta basis, in PySCF, 6 runs (1 atoms): 5 to 32 s each on 4 vCPUs (AMD EPYC)."]}